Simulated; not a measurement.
{"formula": "LiTiS2", "space_group": "P-3m1", "property": "magnetic moments under pressure", "method": {"name": "r²SCAN, from cells of slightly less and more volume with the shape and atoms relaxed, at 0 K", "program": "dft", "known_error": "In our tests of r²SCAN on three strongly magnetic metals, the net moment's fall with pressure was within 12% of the measured one in two of them, but three times too small in YFe₂, and in 29 crystals whose d ln m/d ln V was 1 or more, another meta-GGA found no magnetic order in half, and typically differed by a factor of two in the rest."}, "notes": ["The remaining notes are on the crystal's structure and ground state.", "Without a U, r²SCAN can turn an insulating sulfide or selenide with moments into a metal, as r²SCAN did GaV₄S₈ in our tests, though most such metals had no gap in HSE06 either.", "r²SCAN can give a metal moments that are too large, or that the real one lacks, and can choose the wrong order."], "caution": "Some of these results are doubtful; see the notes after them.", "values": {"log_moment_slope_with_log_volume": null, "hydrostatic_bulk_modulus_GPa": 59.4}, "structure": {"cell": {"a": 3.479, "c": 6.158}, "sites": [["Li", "1a", 0, 0, 0], ["Ti", "1b", 0, 0, 0.5], ["S", "2d", "1/3", "2/3", 0.2647]], "relaxed_in": "r²SCAN", "starting_structure": "a measured one from the Crystallography Open Database"}, "ground_state": {"method": "r²SCAN", "program": "dft", "energy_above_hull_meV_per_atom": 0, "magnetic_order": "ferromagnetic", "kind_of_order_is_decided_in_this_method": false}, "notes_on_the_results": {"notes": ["With 2% less and more volume (steps of 0.02 in ln V), and the shape and atoms relaxed, in the same magnetic order, the pressure changes by +1.19 and −1.19 GPa, which is a bulk modulus of 59.4 GPa. Each 1% of volume changes a by 0.32% and c by 0.36%.", "The integral of the spin density's size, which is 0.25 μB per atom, changes by −7.83% when squeezed and by +3.82% when stretched. Those make no single slope, as where the spin state changes. The squeezed side alone gives a d ln m/d ln V of 3.91 and the stretched side 1.91, and neither counts as a result.", "The remaining notes are on the crystal's structure and ground state.", "The magnetic order is undecided, since the lowest states are too close to rank with confidence."]}, "run_times": {"this_property": ["r²SCAN relaxation in a fixed cell, 7 runs (4 atoms, 3,600 k-points, spin-polarised): from 10 s (1 step) to 16 s (3 steps) on 16 vCPUs (AMD EPYC), summing to 87 s."]}}